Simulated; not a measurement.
{"material": "amorphous SiO₂/largely crystalline HfO₂ with an oxide layer of 75% Nb and 25% Dy", "family": "dipole layers between amorphous silica and largely crystalline hafnia", "design": {"dopant": "Dy", "codopant": "Nb", "share": 75}, "added_cations_1e14_per_cm2": {"Dy": 1.81, "Nb": 5.44}, "method": "Learned potentials made this structure. NEP89 quenched the two films, and PET-MAD relaxed them, and then, with every mass set to 25 u, melted the middle of the stack at 5000 K, held it at 3200 K for 4.5 ps, cooled it to 1400 K in 9 ps and then to 100 K, and relaxed it. r²SCAN in our DFT code at 500 eV (PAW, Γ point, dipole correction) then relaxed it for up to 12 steps, towards 0.12 eV/Å. Atoms tagged 0 stayed where the potentials put them, and those tagged 2 moved as one body. The undoped stacks' and crystalline oxides' values were calculated beforehand in our DFT code, with the same PAW files. A threshold shift is the vacuum step of a blank, which is the same stack with a layer of HfO₂, less this stack's. The learned potential is poor for open 4f shells, so it melted Y in place of Dy, and only the DFT relaxation tells the two apart. There Dy is trivalent, with its 4f electrons held in the core, so their levels are left out of the gap.", "check_against_measurements": {"summary": "This method missed its check against measured shifts twice. At first, against the stack with no layer, only three of La, Al, Y, Mg and Sc had the right sign, where four were asked. The blank was brought in after that, and Ti, Ta, Sr and three lanthanides were tried, the last with Y standing in for them in the melt. Differences between layers were then 0.32 V off (root mean square), where 0.25 was allowed and predicting no change gives 0.44. Against the blank, ten of the 11 shifts were too negative, and two of the three measured as positive weren't reproduced. The most negative shift was about twice the largest reported for it, and for the four new elements with negative measured shifts, differences were no better than predicting none. So the check supports a large change's direction, and not its size. Most measured doses are unknown, and two values are inferred from abstracts. The other elements, and the gap, thickness and energy, are unchecked.", "properties": {"threshold shift": {"bar": "missed, with differences between layers 0.32 V off, where 0.25 was allowed and predicting no change gives 0.44, and two of three measured positive shifts not reproduced", "least_change_taken_as_resolved": "0.75 V"}}}, "limits": "There is no silicon channel, gate metal or fixed charge, and the layer was put at the interface by hand. The potentials have no explicit long-range electrostatics. PET-MAD's energies favour large dipoles more than r²SCAN's do, so it probably exaggerates differences between layers. The slab's free faces can set its gap. The melt's height is fixed by an assumed volume for each oxide, which the added thickness mostly repeats.", "caution": "Some of these results are doubtful; see the notes after them.", "zero_of_the_shifts": "The blank only adds HfO₂ to HfO₂, which should shift nothing, yet its vacuum step lies 0.26 ± 0.05 V from that of the stack with no layer, for an unknown cause. So the zero of these shifts is unsure by about that much, and those from the blank were mostly more negative than the measured ones. This layer's mean shift is negative from the blank and positive from the stack with no layer, so the calculation doesn't show which way it moves a threshold.", "cells": 128, "threshold_shift_V": {"mean": -0.151, "standard_error": 0.07}, "added_thickness_angstrom": {"mean": 3.143, "standard_error": 0.023}, "slab_gap_r2SCAN_plus_HSE06_opening_eV": {"mean": 4.228, "standard_error": 0.04}, "energy_per_cation_from_crystalline_oxide_eV": {"mean": -0.098, "standard_error": 0.031}, "single_cells_shifts_V": [0.18, -0.56, -1.25, -0.52, -0.71, 0.92, 0.38, 0.6, -0.97, -0.35, 0.74, -0.72, -0.6, -1.08, 0.78, 0.19, -0.77, 0.85, 0.79, -0.04, -1.62, -0.0, -0.26, -0.42, -0.11, 1.33, -0.15, -0.95, -1.22, -0.48, -0.78, -1.28, -0.8, 1.02, -0.71, 0.54, -0.14, -1.46, -0.98, -0.57, 0.14, 0.52, -0.72, -0.47, -0.87, -0.3, 0.26, 1.08, 1.3, -0.8, 0.32, 0.4, 0.28, -0.26, 0.02, 1.14, -0.58, -0.28, 0.3, -0.71, -0.6, -0.53, 0.54, -0.54, 1.16, 0.4, 0.91, 0.19, -0.01, 1.63, 1.51, 1.78, -0.84, -0.19, -0.98, 0.46, -0.02, -1.34, -1.18, -0.77, -0.47, 0.41, -0.25, -0.93, 0.6, -0.21, -0.67, -0.2, -1.42, 0.71, 0.87, -0.61, 0.26, 0.42, 0.14, 0.07, -1.46, -2.07, -0.96, -0.22, -0.95, -1.99, -0.74, 0.12, 0.07, -0.71, -0.07, -0.42, 0.73, -0.96, 0.08, -0.29, -1.6, -0.4, 0.97, 0.48, 0.32, -0.71, 1.45, 0.05, 0.18, 0.75, 0.37, -1.32, 0.29, 0.28, 0.09, -0.63], "report": "Means over 128 cells, each ± its standard error. Learned potentials melted, quenched and relaxed them, and r²SCAN relaxed their middles further.\nThreshold shift from the blank: −0.15 ± 0.07 V. Single cells scatter by 0.79 V, with quartiles of −0.71, −0.19 and +0.38 V.\nThat is a dipole of −0.06 ± 0.03 D for each added cation, counted positive where the hafnia's side is positive.\nFrom the stack with no layer, the shift would be +0.11 ± 0.07 V. The check against measurements didn't settle which zero is better.\nFormal ionic charges on the same atoms, with no electronic screening, would give −0.24 ± 0.35 V from the blank.\nIn 4 of the cells, HSE06 at fixed atoms moves the shift by −0.04 ± 0.01 V. That isn't included.\nMeasured with Dy alone, in other stacks: about −0.25 V from a 1 nm cap, of which an unknown share reached the interface (Van Elshocht et al., Journal of Vacuum Science and Technology B 27, 209, 2009).\nNo measured shift was compared for Nb.\nDy: effective coordination number 5.3, with Dy–O bonds of 2.26 Å. Of its oxygens, 29% also bind Si and 46% Hf. Its depths have a standard deviation of 1.8 Å.\nNb: effective coordination number 4.7, with Nb–O bonds of 1.92 Å. Of its oxygens, 23% also bind Si and 55% Hf. Its depths have a standard deviation of 1.8 Å.\nAgainst the stack with no layer, Si–O–Si bridges change by −0.6 ± 0.2 a cell, and oxygens on just one Si by +1.2 ± 0.4. Against the blank, whose HfO₂ itself opens about two bridges, they change by +1.5 ± 0.2 and −2.9 ± 0.4.\nThickness added to the stack with no layer: +3.14 ± 0.02 Å. The melt was held 3.08 Å taller, by an assumed 42.4 Å³ for each added cation with its oxygen, so this thickness mostly repeats an input.\nGap of the whole slab: 4.23 ± 0.04 eV, against 5.09 in the blank. It is r²SCAN's mean of 3.12 eV, plus the 1.11 eV that HSE06 adds in 4 of the cells.\nIn r²SCAN the highest filled state lies 95% on O, with 41% in the two unmelted outer layers. In r²SCAN the lowest empty state lies 63% on Nb, 32% on O, with 1% in the two unmelted outer layers. A state's shares are as our DFT code divides it among the atoms, and another division would give other shares.\nEnergy to take in a cation from Dy₂O₃ (space group 206, relaxed in r²SCAN in VASP) and Nb₂O₅ (space group 15, relaxed in r²SCAN in VASP): −0.10 ± 0.03 eV. It includes what the fast quench leaves in the glass.\nThe learned potential is poor for open 4f shells, so it melted Y in place of Dy, and only the DFT relaxation tells the two apart. There Dy is trivalent, with its 4f electrons held in the core, so their levels are left out of the gap.\nr²SCAN's root mean square force on the melted atoms was 0.18 eV/Å before it relaxed them. The largest force left in a cell has a median of 0.11 eV/Å, and is at most 1.78.", "notes_on_the_results": {"known_limit": "Where our DFT code holds a lanthanide's 4f shell in the core, it uses pslibrary's PAW files with an added f projector. That projector was set by agreement with VASP, so a repeat in VASP isn't wholly independent. "}, "run_times": ["melt and quench of 2 cells with the learned potential PET-MAD, 64 runs (170 atoms): 2,602 to 6,623 s each on 4 vCPUs (AMD EPYC, Intel Xeon).", "r²SCAN relaxation in our DFT code, 128 runs (170 atoms): 112 to 731 s each on 16 vCPUs (AMD EPYC, Intel Xeon).", "HSE06 single point in our DFT code, 4 runs (170 atoms): 587 to 910 s each on 16 vCPUs (AMD EPYC, Intel Xeon)."]}